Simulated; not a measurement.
{"formula": "Cs3B3Se10", "space_group": "P-1", "property": "Bader charges", "method": {"name": "r²SCAN+rVV10, with Bader's analysis of the density", "program": "our DFT code", "known_error": "In our tests on over 100 crystals, our DFT code's and VASP's mean charges of an element differed by 0.01 e in the median, and by about 0.3 e at most, in perchlorates, where our DFT code's match a calculation with all the electrons."}, "notes": ["Sites are numbered by element in the order of the structure's list, and are given only where an element's atoms differ by 0.05 e or more.", "A Bader charge is not an oxidation state: in a salt it's usually smaller, and in an alloy it also counts how the atoms share the space.", "Our own script averages the atoms' charges, and gives any maximum of the density on a bond between two like atoms of a non-metal or metalloid to those atoms.", "The remaining notes are on the crystal's structure and ground state.", "The gap in r²SCAN+rVV10 is typically 20 to 30% too narrow, by our tests."], "values": {"mean_charges_e": {"Cs": 0.81, "B": 0.86, "Se": -0.5}, "charges_of_unlike_sites_e": {"Se1": -0.74, "Se2": -0.52, "Se3": -0.44, "Se4": -0.71, "Se5": -0.44, "Se6": -0.4, "Se7": -0.44, "Se8": -0.44, "Se9": -0.42, "Se10": -0.45}, "mean_basin_volumes_Å3": {"Cs": 37.8, "B": 6.4, "Se": 32.2}}, "structure": {"cell": {"a": 7.555, "b": 8.414, "c": 15.124, "alpha": 75.14, "beta": 84.75, "gamma": 79.28}, "sites": [["Cs", "2i", 0.0442, 0.3401, 0.2167], ["Cs", "2i", 0.249, 0.8307, 0.1435], ["Cs", "2i", 0.3354, 0.8207, 0.515], ["B", "2i", 0.0945, 0.3051, 0.5911], ["B", "2i", 0.2677, 0.0455, 0.7646], ["B", "2i", 0.3886, 0.6973, 0.9071], ["Se", "2i", 0.0712, 0.0705, 0.67], ["Se", "2i", 0.1442, 0.2838, 0.4589], ["Se", "2i", 0.1539, 0.5686, 0.3796], ["Se", "2i", 0.202, 0.915, 0.894], ["Se", "2i", 0.2298, 0.535, 0.983], ["Se", "2i", 0.2846, 0.2745, 0.7817], ["Se", "2i", 0.3088, 0.3932, 0.6229], ["Se", "2i", 0.407, 0.2638, 0.0257], ["Se", "2i", 0.4613, 0.658, 0.7787], ["Se", "2i", 0.4856, 0.0649, 0.2817]], "relaxed_in": "r²SCAN+rVV10", "starting_structure": "a measured one from the Crystallography Open Database"}, "ground_state": {"method": "r²SCAN+rVV10", "program": "our DFT code", "energy_above_hull_meV_per_atom": 0, "magnetic_order": "none"}, "run_times": {"this_property": ["Our DFT code, r²SCAN+rVV10 single point with Bader charges (32 atoms, 48 k-points): 49 s on 16 vCPUs (AMD EPYC)."]}}